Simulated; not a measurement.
{"formula": "CrRuRhGa", "space_group": "F-43m", "property": "plasma frequency and Fermi velocity", "method": {"name": "r²SCAN", "program": "The DFT code and BoltzTraP2 26.3.1", "known_error": "In our tests on 28 metals, its plasma frequencies missed the measured ones by 13% in the median and were mostly too high, most of all in the magnets Fe and FeSn, at 1.7 and 2.6 times the measured."}, "notes": ["BoltzTraP2 interpolated the bands from 625 irreducible k-points. The sums over the Fermi surface are at 300 K, without spin–orbit coupling, averaged over magnetic domains. The plasma frequency is Drude's, unscreened. All electrons are taken to have one mean free path λ, which isn't calculated. Correlations that make electrons heavier are left out.", "These are the figures of the magnetic order that is given, and can change much with that order.", "The remaining notes are on the crystal's structure and ground state.", "r²SCAN can give a metal moments that are too large, or that the real one lacks, and can choose the wrong order."], "caution": "Some of these results are doubtful; see the notes after them.", "structure": {"cell": {"a": 5.98}, "sites": [["Cr", "4a", 0, 0, 0], ["Ru", "4c", 0.25, 0.25, 0.25], ["Rh", "4d", 0.75, 0.75, 0.75], ["Ga", "4b", 0.5, 0.5, 0.5]], "relaxed_in": "r²SCAN", "starting_structure": "a calculated one from the Alexandria database"}, "values": {"plasma_frequency_eV": 0.28, "rms_fermi_velocity_1e5_m_per_s": 1.73, "resistivity_times_mean_free_path_1e-16_ohm_m2": null}, "ground_state": {"method": "r²SCAN", "program": "dft", "energy_above_hull_meV_per_atom": 0, "magnetic_order": "antiferromagnetic"}, "notes_on_the_results": {"notes": ["On their own k-mesh, these sums have 0.013 states per eV and atom at the Fermi level.", "The resistivity times λ is 1500 × 10⁻¹⁶ Ω m² in all directions. A product of over 999 isn't given as a value, since it is only rough, and the k-mesh's noise can make it far too low.", "In this method it has few carriers, whose number rests on a slight overlap of the bands, so these figures are only rough."]}, "run_times": {"this_property": ["r²SCAN single point with band energies, 8 runs (16 atoms, 1,024 k-points, spin-polarised): from 43 s (bands at 46 k-points) to 2.5 min (bands at 320 k-points) on 16 vCPUs, summing to 14 min.", "BoltzTraP2, band interpolation and Boltzmann transport, 4 runs (16 atoms, 18 bands): from 4 s (46 irreducible k-points) to 10 s (625 irreducible k-points) on 4 vCPUs (AMD EPYC), summing to 24 s.", "Together these used 3.7 vCPU-hours."]}}